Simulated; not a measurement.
{"formula": "Mo2Mn3Fe", "space_group": "P6_3/mmc", "property": "magnetic ordering temperature, exchange couplings and magnons", "method": {"name": "r²SCAN linear response, with a classical Monte Carlo", "program": "The DFT code and UppASD 6.0.2"}, "notes": ["The spins are turned slightly, with all the electrons free to relax, and the energy is mapped on E = −Σ J e·e over pairs of unit vectors, so a positive J favours parallel spins.", "The model leaves out anisotropy, which can hold a collinear order against a small gain.", "The Curie–Weiss temperature is much rougher than an ordering temperature, and can have the wrong sign where couplings compete.", "A coupling's neighbours are the number of such pairs that an atom of its first site has, on average.", "The remaining notes are on the crystal's structure and ground state.", "r²SCAN puts the magnetic metals Cr, Fe and Co too low in energy beside many of their compounds, so one that has been made can seem unstable, most of all where that element is among its competing phases.", "r²SCAN can give a metal moments that are too large, or that the real one lacks, and can choose the wrong order."], "caution": "Some of these results are doubtful; see the notes after them.", "structure": {"cell": {"a": 4.777, "c": 7.826}, "sites": [["Mo", "4f", "1/3", "2/3", 0.0652], ["Mn", "6h", 0.8296, 0.6592, 0.25], ["Fe", "2a", 0, 0, 0]], "relaxed_in": "r²SCAN", "starting_structure": "a calculated one from the Open Quantum Materials Database"}, "values": {"curie_temperature_K": null, "mean_field_temperature_K": null, "curie_weiss_temperature_K": -1650, "model_keeps_the_order": false, "magnon_bandwidth_meV": null, "mean_spins_with_what_they_induce_μB": {"Mn": 2.24, "Fe": 1.7}, "chief_couplings": [{"pair": "Mn–Mn", "distance_Å": 2.34, "neighbours": 0.667, "spins": "parallel", "J_meV": -226.9}, {"pair": "Mn–Mn", "distance_Å": 2.34, "neighbours": 1.33, "spins": "opposed", "J_meV": -34.6}, {"pair": "Mn–Mn", "distance_Å": 2.44, "neighbours": 0.667, "spins": "parallel", "J_meV": -108.5}, {"pair": "Mn–Mn", "distance_Å": 2.44, "neighbours": 1.33, "spins": "opposed", "J_meV": -41.2}, {"pair": "Mn–Mn", "distance_Å": 4.14, "neighbours": 1.33, "spins": "opposed", "J_meV": -21.3}, {"pair": "Mn–Mn", "distance_Å": 4.14, "neighbours": 1.33, "spins": "opposed", "J_meV": -14.7}, {"pair": "Mn–Mn", "distance_Å": 4.14, "neighbours": 1.33, "spins": "parallel", "J_meV": -3.8}, {"pair": "Mn–Mn", "distance_Å": 4.16, "neighbours": 2.67, "spins": "opposed", "J_meV": -20.4}, {"pair": "Mn–Mn", "distance_Å": 4.16, "neighbours": 1.33, "spins": "parallel", "J_meV": 8.0}, {"pair": "Mn–Mn", "distance_Å": 4.77, "neighbours": 10, "spins": "parallel", "J_meV": {"from": -18.5, "to": 68.1}}, {"pair": "Mn–Mn", "distance_Å": 4.82, "neighbours": 2, "spins": "parallel", "J_meV": 31.0}, {"pair": "Mn–Fe", "distance_Å": 2.41, "neighbours": 1.33, "spins": "opposed", "J_meV": 67.8}, {"pair": "Mn–Fe", "distance_Å": 2.41, "neighbours": 0.667, "spins": "parallel", "J_meV": -43.3}, {"pair": "Mn–Fe", "distance_Å": 4.12, "neighbours": 1.33, "spins": "opposed", "J_meV": -18.2}, {"pair": "Mn–Fe", "distance_Å": 4.12, "neighbours": 1.33, "spins": "parallel", "J_meV": 5.0}, {"pair": "Mn–Fe", "distance_Å": 4.12, "neighbours": 1.33, "spins": "opposed", "J_meV": -3.7}, {"pair": "Fe–Fe", "distance_Å": 3.91, "neighbours": 2, "spins": "parallel", "J_meV": -2.4}]}, "ground_state": {"method": "r²SCAN", "program": "dft", "energy_above_hull_meV_per_atom": 144, "magnetic_order": "ferrimagnetic"}, "notes_on_the_results": {"notes": ["In this calculation it is a metal.", "All of one atom's couplings add up to: Mn −34.7, Fe −199 meV. In such a sum each counts as positive where it favours this order. The model fades them out between 12 and 24 Å, and each sum is of the faded ones, though the chief couplings are given whole. Couplings that aren't listed change these sums markedly. Pairs that the crystal's symmetry relates have different couplings in this order, which no Heisenberg model on a rigid lattice would give. One cause may be that the order strains the cell, so that the pairs' lengths differ from those listed by up to 0.06 Å. The couplings are therefore averaged, and then add up to: Mn +298, Fe +36.1 meV. In the model, parallel spins lie 309 meV per spin above this order, with the structure held.", "Cooled in UppASD, the model ends in a spiral or canted state, 36 meV per spin below this order. That gain is 23.8% of the cooled state's energy. In that state the Mn–Mn pairs at 2.34 Å that are parallel in this order have a mean cosine of −0.50, and the Mn–Fe pairs at 2.41 Å that are opposed in this order have a mean cosine of +0.11. That is for the averaged couplings. With those that were calculated, a small turn lowers this order's energy markedly, so a canted state or another order may lie lower.", "In a classical Monte Carlo (UppASD) the cooled state orders at 1030 K, against 1520 K in mean field. Since that state isn't the collinear order that was calculated, neither of its temperatures is given as a value. Couplings from small turns may not hold so far from the calculated order, so they suggest only that turning some spins would lower it. In a ferrimagnet the Curie–Weiss temperature describes only the susceptibility far above the transition, and says little about the transition itself.", "The response is on a k-mesh of 600 points, with a smearing of 0.1 eV.", "A metal's distant couplings converge slowly. In our test on 142 metals of up to 16 atoms, by the force theorem, a k-mesh 1.5 times as fine, with the couplings faded out by 36 Å, changed the mean-field temperature by a median 1%. It changed those stiffnesses and magnon speeds that we would give as values by a median 3%, and one in ten by over 14%, and it reversed the order's stability against small turns in 9 of the metals.", "The remaining notes are on the crystal's structure and ground state.", "A non-collinear magnetic order, of which none was calculated, is likely to be lower.", "In its magnetic order, a distortion strains the crystal by up to 1.3% and shifts atoms by up to 0.02 Å, which is averaged out in the structure that is given."]}, "run_times": {"this_property": ["r²SCAN single point (12 atoms, 108 k-points, spin-polarised, light settings): 16 s on 4 vCPUs (AMD EPYC).", "r²SCAN single point with exchange couplings (12 atoms, 600 k-points, spin-polarised): 24 min on 16 vCPUs (Intel Xeon).", "UppASD, classical Heisenberg Monte Carlo temperature scan with the model's ground state (8 spins and 11,952 couplings per cell, supercells of some thousands of spins): 18 min on 4 vCPUs (AMD EPYC).", "Together these used 7.6 vCPU-hours."]}}